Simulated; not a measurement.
{"formula": "Pt2SnS6", "space_group": "C2/m", "property": "point defect", "of": {"defect": "S on Sn's site"}, "method": {"name": "r²SCAN+rVV10 supercell at one k-point, searched from several starting structures in PBEsol, corrected for its size, and set against HSE06's band edges", "program": "VASP 6.6.1, with our DFT code for the band edges and the permittivity, and pydefect 0.10.1 for the correction"}, "notes": ["Charges from +2 to 0 were calculated, in a supercell of 54 atoms whose images lie 10.7 Å apart. There, at one mean-value k-point, away from Γ, VASP relaxed ten defect structures with PBEsol, and then, with r²SCAN+rVV10, the best at each charge that the defect held. A relaxation stops, often at its first step in the second functional, once it is predicted to gain under 4 meV more in the first or 8 meV in the second, and that gain is counted. One that runs out of steps may have up to 50 meV left. The size correction (after Kumagai and Oba) uses a static permittivity of 6.4 to 16.0 by axis.", "The remaining notes are on the crystal's structure and ground state.", "The gap in r²SCAN+rVV10 is typically 20 to 30% too narrow, by our tests."], "caution": "Some of these results are doubtful; see the notes after them.", "structure": {"cell": {"a": 11.417, "b": 3.579, "c": 9.937, "beta": 113.78}, "sites": [["Pt", "4i", 0.3312, 0, 0.6641], ["Sn", "2a", 0, 0, 0], ["S", "4i", 0.0165, 0, 0.2647], ["S", "4i", 0.3206, 0, 0.42], ["S", "4i", 0.3257, 0, 0.9016]], "relaxed_in": "r²SCAN+rVV10", "starting_structure": "a calculated one from the Alexandria database"}, "values": {"host_band_gap_eV": 1.93, "stable_charges": [2, 1, 0], "further_charges_may_be_stable": true, "transition_levels": [{"charges": "+2/+1", "above_valence_band_eV": 0.0, "below_conduction_band_eV": 1.93}, {"charges": "+1/0", "above_valence_band_eV": 0.42, "below_conduction_band_eV": 1.51}], "formation_energy_with_fermi_level_at_valence_band_top_eV": {"+2": 1.32, "+1": 1.32, "0": 1.75}, "formation_energy_with_fermi_level_in_mid_gap_eV": 1.75, "growth_for_these_energies": {"favours_the_defect": "most", "chemical_potentials_from_elements_at_0_K_eV": {"S": 0.0, "Sn": -1.72}, "in_equilibrium_with": ["elemental S", "solid PtS₂ from the Materials Project"]}, "opposite_growth": {"chemical_potentials_from_elements_at_0_K_eV": {"S": -0.31, "Sn": -1.06}, "in_equilibrium_with": ["solid PtSn₂S₆ from our own calculations", "solid PtS from the Materials Project"], "adds_to_formation_energy_eV": 0.97}, "unpaired_electrons": {"+2": 0, "+1": 1, "0": 0}, "capture_of_a_carrier": {"charge_before": 1, "captures": "electron", "zero_phonon_line_eV": 1.51, "relaxation_energy_eV": 0.15, "mean_phonon_energy_meV": 32, "huang_rhys_factor": 4.6, "classical_barrier_to_nonradiative_capture_eV": 3.07, "emission_peak_if_radiative_eV": 1.36, "emission_width_at_300_K_eV": 0.22}}, "ground_state": {"method": "r²SCAN+rVV10", "program": "our DFT code", "energy_above_hull_meV_per_atom": 0, "magnetic_order": "none"}, "notes_on_the_results": {"notes": ["Aligned by the mean electrostatic potential, HSE06's valence-band top lies 0.27 eV below r²SCAN+rVV10's, and its conduction-band bottom 0.26 eV above r²SCAN+rVV10's, whose gap is 1.40 eV with the supercell's settings. These values leave out spin–orbit coupling, which widens the ground state's gap by 0.02 eV. Unless it is said below, a deep level stays put while those edges move, so its depth changes by that edge's shift.", "At a charge of +2, it has 6 S at 2.37 Å, where Sn had 6 S at 2.56 Å. At a charge of +1, with one unpaired electron and 67% of the atoms' spin on seven S, it has 6 S at 2.40 Å, where Sn had 6 S at 2.56 Å. At a charge of 0, it has 6 S at 2.44 to 2.47 Å, where Sn had 6 S at 2.56 Å.", "At a charge of +1 the defect can capture an electron from the conduction-band bottom, which frees 1.51 eV. The atoms then move, by 1.2 amu^½ Å in mass-weighted distance, and give 0.15 eV to phonons, so the emission peaks at 1.36 eV. Of that relaxation, 0.04 eV is the correction for the cell's size, mostly for the ions' polarisation beyond it. The motion and its forces are only those within the cell. By the forces that set off that motion, the phonons' mean energy is 32 meV, and so the Huang–Rhys factor is 4.6. That makes the band 0.16 eV wide at half its height in the cold, and 0.22 eV at 300 K. The two states' parabolas cross 3.1 eV up, which is the classical barrier to capture without light. Any error in HSE06's gap passes into these energies. Stiff modes rule the phonons' mean energy, so the Huang–Rhys factor is a lower bound. In our tests in GaN, this method's emission peaks were 0.15 to 0.9 eV too low.", "No run was made at a negative charge, since the search stops where PBEsol shows no level of the defect's own for more electrons, so such a state isn't ruled out. That near the valence-band top, and at so high a charge, (+2/+1) may not lie in the gap at all, given the error of the correction for the cell's size.", "The level (+2/+1) lies inside r²SCAN's own valence band, and would leave the gap if it moved with that edge to HSE06's. Only the nearest neighbours are listed, so longer bonds may be left out."], "on_the_method": {"known_error": "This sort of defect wasn't checked systematically, but donors' levels deeper than 0.1 eV were 0.4 eV from measured ones on average, and anion vacancies' 0.6 eV; formation energies were 0.5 eV off for Schottky and Frenkel pairs, nearly all in halides, and a like calculation of neutral oxygen vacancies was 0.8 eV off."}}, "run_times": {"this_property": ["Our DFT code, r²SCAN single point, 2 runs (9 atoms): 9 s (54 k-points) and 17 s (240 k-points) on 4 vCPUs (AMD EPYC).", "Our DFT code, r²SCAN single point with band energies, 4 runs (9 atoms, 54 k-points): from 10 s (bands at 15 k-points) to 17 s (bands at 103 k-points) on 4 vCPUs (AMD EPYC), summing to 50 s.", "Our DFT code, HSE06 single point with band energies (9 atoms, 120 k-points, bands at 8 k-points): 2.9 min on 16 vCPUs (Intel Xeon).", "Our DFT code, r²SCAN single point with band energies (9 atoms, 135 k-points, bands at 4 k-points): 14 s on 4 vCPUs (Intel Xeon).", "Our DFT code, r²SCAN DFPT Γ-point phonons, permittivity and Born charges with their ground state (9 atoms, 120 k-points, further k-points of its own for the field's response): 1.8 min on 16 vCPUs (Intel Xeon).", "pydefect, finite-size charge corrections, 8 runs: 2 to 5 s each on 4 vCPUs (Intel Xeon), summing to 27 s.", "Its runs, timed or not, include those on the perfect crystal, and any on an element, but not those behind its hull of competing phases."]}}